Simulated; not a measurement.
{"title": "Nb dissolved in RuTi", "series": ["Guests in RuTi, on the Ru site", "Guests in RuTi, on the Ti site", "Nb in intermetallic compounds, on a host atom's site"], "method": "Plane-wave PAW DFT in our DFT code, in a neutral periodic cell of the ideal crystal, of fixed size, at 0 K, with no zero-point energy or spin–orbit coupling. The learned potential PET-OMat-S 1.0 proposed starting structures, and gives none of the values. r²SCAN relaxed them with quicker settings: a 2×2×2 k-mesh, a smearing of 0.2 eV, coarser grids, larger cores for a host's late metals, and plane waves that fade out around 390 eV. r²SCAN's energies are single points at those structures, on a 5×5×5 mesh (interpolated from a coarser one) with that cutoff at 450 eV and a search for lower electronic and magnetic states, and are extrapolated from a smearing of 0.1 eV to none. PBEsol, RPBE and optB86b-vdW gave single points on the coarse mesh, with spin only where r²SCAN has moments and with those structures stretched to each one's own lattice, and take r²SCAN's correction for the mesh.", "definitions": "A solution energy is that of putting one guest atom in the crystal, and is positive where that costs energy. The guest comes from body-centred cubic Nb. A removed host atom goes to a reservoir at either of two limits. Each is where the host meets that pure element (hexagonal close-packed Ru; hexagonal close-packed Ti) or, if that comes first, where the other element's vacancies cost nothing. Each method has its own limits, which are named as in r²SCAN. These are outer bounds, which ignore antisites, the host's other compounds and any that the guest would form. A relaxation volume is by how much the defect would swell a free crystal, from the cell's pressure. The strain energy is roughly what that swelling would take off the solution energy, and hasn't been taken off. A route's highest saddle includes the making of any vacancy, and so is its activation energy in equilibrium, along its easiest direction. Routes and sites that aren't listed aren't compared, and may be lower.", "known_errors": "These solution energies haven't been checked against measurements. In compounds, activation energies were on average 51% off the measured ones, and 9 of 10 were too high. That misses our mark for the values. In tests, a final mesh 1.6 times as dense moved 9 solution energies by 0.03 eV on average (0.9% of their size, and 0.06 eV at most). Cells of twice the size moved 15 solution energies by 0.05 eV on average (1.4% of their size, and 0.19 eV at most). VASP in our DFT code's place moved 9 solution energies by 0.01 eV on average (0.3% of their size, and 0.03 eV at most).", "doubts": ["Some of these results are doubtful; see the notes after them."], "host": {"name": "RuTi", "structure": "CsCl type", "space_group": "Pm-3m (221)", "r²SCAN lattice constants, Å": [3.066, 3.066, 3.066], "r²SCAN bulk modulus, GPa": 229, "supercell": "108 sites, at least 13.01 Å from their images", "formation energy, eV per atom": {"r²SCAN": -0.85, "PBEsol": -0.75, "RPBE": -0.74, "optB86b-vdW": -0.76}, "r²SCAN mean Bader charges, e": {"Ru": -1.45, "Ti": 1.45}, "r²SCAN chemical potentials, in eV from the pure elements'": {"Ru-rich": {"Ru": 0.0, "Ti": -1.7}, "Ti-rich": {"Ru": -1.7, "Ti": 0.0}}}, "sites": {"on the Ru site": {"solution energy, eV": {"against pure Ru": {"r²SCAN": 1.94, "PBEsol": 1.52, "RPBE": 1.59, "optB86b-vdW": 1.46}, "Ru-rich": {"r²SCAN": 1.94, "PBEsol": 1.52, "RPBE": 1.59, "optB86b-vdW": 1.46}, "Ti-rich": {"r²SCAN": 0.24, "PBEsol": 0.01, "RPBE": 0.11, "optB86b-vdW": -0.07}}, "agreement": "r²SCAN, PBEsol, RPBE and optB86b-vdW put its value against pure Ru from 1.46 to 1.94 eV, a spread of 25% of r²SCAN's value.", "in r²SCAN": {"guest's nearest atoms' distances, Å": {"Ti": [2.66, 2.67, 2.67, 2.67, 2.67, 2.67, 2.67, 2.67], "Ru": [3.11, 3.11, 3.11, 3.11, 3.11, 3.11]}, "guest's Bader charge, e": -0.3, "guest's Bader volume, Å³": 17.4, "guest's moment, μB": 0.0, "relaxation volume, Å³": 4.5, "those distances in the perfect crystal, Å": {"Ti": [2.66, 2.66, 2.66, 2.66, 2.66, 2.66, 2.66, 2.66], "Ru": [3.07, 3.07, 3.07, 3.07, 3.07, 3.07]}, "guest's distance from the site, Å": 0.0, "largest move of a host atom, Å": 0.04, "strain energy of the fixed cell, eV": 0.01, "atoms around the guest (x y z from it, Å)": "Ti -1.54 -1.54 1.54; Ti -1.54 -1.54 -1.54; Ti 1.54 -1.54 1.54; Ti -1.54 1.54 1.54; Ti -1.54 1.54 -1.54; Ti 1.54 -1.54 -1.54; Ti 1.54 1.54 -1.54; Ti 1.54 1.54 1.54; Ru 0.00 -3.11 0.00; Ru -3.11 0.00 0.00; Ru 0.00 0.00 -3.11; Ru 0.00 0.00 3.11; Ru 3.11 0.00 0.00; Ru 0.00 3.11 0.00"}}, "on the Ti site": {"solution energy, eV": {"against pure Ti": {"r²SCAN": 1.03, "PBEsol": 0.99, "RPBE": 0.9, "optB86b-vdW": 1.0}, "Ru-rich": {"r²SCAN": -0.66, "PBEsol": -0.52, "RPBE": -0.58, "optB86b-vdW": -0.53}, "Ti-rich": {"r²SCAN": 1.03, "PBEsol": 0.99, "RPBE": 0.9, "optB86b-vdW": 1.0}}, "agreement": "r²SCAN, PBEsol, RPBE and optB86b-vdW put its value against pure Ti from 0.90 to 1.03 eV, a spread of 13% of r²SCAN's value.", "in r²SCAN": {"guest's nearest atoms' distances, Å": {"Ru": [2.67, 2.67, 2.67, 2.67, 2.67, 2.67, 2.67, 2.67], "Ti": [3.09, 3.09, 3.09, 3.09, 3.09, 3.09]}, "guest's Bader charge, e": 1.2, "guest's Bader volume, Å³": 12.6, "guest's moment, μB": 0.0, "relaxation volume, Å³": 2.7, "those distances in the perfect crystal, Å": {"Ru": [2.66, 2.66, 2.66, 2.66, 2.66, 2.66, 2.66, 2.66], "Ti": [3.07, 3.07, 3.07, 3.07, 3.07, 3.07]}, "guest's distance from the site, Å": 0.0, "largest move of a host atom, Å": 0.03, "strain energy of the fixed cell, eV": 0.0, "atoms around the guest (x y z from it, Å)": "Ru -1.54 -1.54 1.54; Ru 1.54 -1.54 1.54; Ru -1.54 1.54 1.54; Ru -1.54 -1.54 -1.54; Ru 1.54 -1.54 -1.54; Ru 1.54 1.54 -1.54; Ru -1.54 1.54 -1.54; Ru 1.54 1.54 1.54; Ti 0.00 0.00 3.09; Ti 0.00 0.00 -3.09; Ti -3.09 0.00 0.00; Ti 0.00 -3.09 0.00; Ti 3.09 0.00 0.00; Ti 0.00 3.09 0.00"}}}, "compared": {"Ru-rich": {"lowest of these sites": {"r²SCAN": "Ti site", "PBEsol": "Ti site", "RPBE": "Ti site", "optB86b-vdW": "Ti site"}, "each route's highest saddle over the guest on its lowest site, eV": {"by Ru vacancies": {"r²SCAN": 9.65, "PBEsol": 8.92, "RPBE": 8.57, "optB86b-vdW": 8.75}, "by Ti vacancies": {"r²SCAN": 4.99, "PBEsol": 5.04, "RPBE": 4.57, "optB86b-vdW": 4.71}}, "lowest of these routes": {"r²SCAN": "by Ti vacancies", "PBEsol": "by Ti vacancies", "RPBE": "by Ti vacancies", "optB86b-vdW": "by Ti vacancies"}}, "Ti-rich": {"lowest of these sites": {"r²SCAN": "Ru site", "PBEsol": "Ru site", "RPBE": "Ru site", "optB86b-vdW": "Ru site"}, "each route's highest saddle over the guest on its lowest site, eV": {"by Ru vacancies": {"r²SCAN": 5.35, "PBEsol": 5.37, "RPBE": 4.92, "optB86b-vdW": 5.23}, "by Ti vacancies": {"r²SCAN": 7.48, "PBEsol": 7.52, "RPBE": 6.84, "optB86b-vdW": 7.31}}, "lowest of these routes": {"r²SCAN": "by Ru vacancies", "PBEsol": "by Ru vacancies", "RPBE": "by Ru vacancies", "optB86b-vdW": "by Ru vacancies"}}}, "notes_on_the_results": {"doubts": ["The route by Ru vacancies has doubts, which its own record lists."]}, "run_times": ["r²SCAN relaxation of the perfect supercell, in our DFT code (108 atoms): 68 s on 16 vCPUs (AMD EPYC).", "r²SCAN single points at the full cutoff, on the fine mesh with a search for lower electronic states, and on the coarse mesh, in our DFT code (108 atoms): 961 s on 16 vCPUs (AMD EPYC).", "single points in PBEsol, RPBE, optB86b-vdW, in our DFT code (108 atoms): 217 s on 8 vCPUs (AMD EPYC).", "relaxations of a reference crystal or molecule in each functional, in our DFT code, 8 runs (1 to 2 atoms): 4 to 13 s each on 8 vCPUs (AMD EPYC).", "a search for single sites' forms with the learned potential PET-OMat-S 1.0, which only proposes structures, 2 runs (108 atoms): 38 to 48 s each on 4 vCPUs (Intel Xeon).", "r²SCAN relaxations of one site, in our DFT code, 2 runs (108 atoms): 249 to 294 s each on 8 vCPUs (AMD EPYC 9755).", "r²SCAN single points at the full cutoff, on the fine mesh with a search for lower electronic states, and on the coarse mesh, in our DFT code, 2 runs (108 atoms): 40 to 41 s each on one H100.", "single points in PBEsol, RPBE, optB86b-vdW, in our DFT code, 2 runs (108 atoms): 11 to 13 s each on one H100."]}